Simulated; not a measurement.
{"film": "amorphous In–Ga–Zn oxide (In:Ga:Zn = 3:2:1)", "defect": "one H in an oxygen vacancy", "method": "Plane-wave PAW DFT in VASP 6.6.1, with the potentials In_d, Ga_d_GW, Zn, O and H, at 450 eV, in a periodic amorphous cell of about 72 metal atoms, made self-consistent at the one k-point (¼, ¼, ¼). Each run begins with a rough one in PBEsol, which in a charged cell gives a BRMIX warning, as it starts from neutral atoms. Every run is a single point at a structure that r²SCAN relaxed in our DFT code, in a cell that a learned potential had quenched. A defect's structure is a minimum from a search about one site. It needn't be the lowest there, nor its charge the stable one. The cell has one defect for about 100 O, and a uniform background cancels any charge. Its O are matched to the perfect film's by the least movement, which also names any vacant site, and a distance from the defect is from the nearest of that site and its H. r²SCAN and LAK are meta-GGAs, and HSE06 is a screened hybrid. A shift is a core electron's binding energy, as XPS sees it, less its element's mean in the perfect cell. An initial-state shift has no hole, and is that of the depth of r²SCAN's 1s level, for the metals too. A shift with the hole comes from the cost in total energy of taking an electron from one atom's O 1s, In 3d, Ga 2p or Zn 2p shell and out of the cell, while the valence electrons relax, without spin, and the atoms and the other core electrons are held. That cost less the 1s level's depth is set against its mean over eight O, or two atoms of that metal, drawn at random from the perfect cell, and the difference is added to the initial-state shift. A defect's cell is aligned with the perfect one on the levels of the half of the atoms that lie furthest from the defect. The atoms described are any hydroxyl's O, the nearest metal to any H on metal and, where electrons are trapped, the nearby metal or pair of metals whose spheres gain most s electrons in r²SCAN. Beside an H, those must also match the metals that hold the electrons in our DFT code. If that leaves no O or no metal, the most changed one is added, which is that within 4 Å whose 1s level the defect moves most, up or down. In, Ga and Zn count as bonded to O within 2.65, 2.35 and 2.5 Å, and to H within 2.45, 2.2 and 2.25, and H to O within 1.3.", "film's_making": "The film is modelled by 8 cubic, periodic and stoichiometric cells of 174 atoms, with no surface and no hydrogen of their own. A learned potential cooled each from a melt, at 10 K/ps from 1,900 to 700 K, at no pressure. r²SCAN relaxed the cells to zero pressure, though a cube keeps a shear stress of about 1 GPa, and aged them: it put a vacancy (neutral, and +2) or a proton at each O, or a hydride beside each metal atom, relaxed, undid that and relaxed again, and kept any form that was over 0.04 eV lower with no O–O or metal–metal bond. A wider search can still find lower ones. A sputtered or ALD film isn't made so, and its structure may differ.", "known_errors": "An initial-state shift can have the wrong sign beside a defect: in our first 450 or so defects, r²SCAN's hole added 0.4 to 1.0 eV at a hydroxyl, and took 0.3 to 1.0 eV from a metal with trapped electrons, 0.2 ± 0.1 from a hydride's metal and 0.1 ± 0.2 from an O beside a vacancy. Beside a charged defect that was alone, with no free carriers, the shifts would be roughly 0.2 eV higher for each positive charge and lower for each negative one, which can be 100% of them, and that isn't added. The few drawn atoms leave the zero of the shifts with a hole unsure by about 0.04 eV, or 8% of a shift of 0.5 eV. In five defects' cells, a cutoff of 600 eV or four k-points moved r²SCAN's shifts by at most 0.01 eV, or 2% of their mean size. Between gases, such shifts were within about 5% of those of PySCF with all electrons, though each metal had only two or three gases. No larger cell was tried, and no second code has repeated a film.", "lab_check": "Against hydroxyls' measured O 1s shifts in eight crystalline hydroxides and oxyhydroxides, r²SCAN's were 14% (0.16 eV) off on average, mostly too small, which passes our bar of 25%. LAK's and HSE06's were 12% off. In amorphous InGaZnO₄, ZnGa₂O₄ and ZnAl₂O₄, seven separations of O 1s from a metal's line, less the same in that metal's own oxide, were 92% (0.23 eV) off in r²SCAN, which misses that bar, though the sources themselves scatter by 0.1 to 0.3 eV. The shifts of metal–metal bonds in GaSe and InSe had the right sign and were 33% too small, but are too few for a test. No shift at a vacancy or a hydride was checked.", "series": "XPS shifts: single H atoms in oxygen vacancies in amorphous In–Ga–Zn oxide (In:Ga:Zn = 3:2:1)", "cell": {"name": "cell 8, site 126", "atoms_with_no_defect": "In36 Ga24 Zn12 O102", "side_Å": 13.08, "film's_density_g/cm³": 6.15}, "charge": "+1", "hydrogen_is": "H on metal", "metals_about_the_vacant_site_in_the_perfect_film": "InGaZn", "atoms_within_4_Å_of_the_defect_or_described_below,_by_their_numbers_in_this_cell,_xyz_in_Å": "the vacant site: -0.06 0.01 -0.08; H 173: 0.00 0.00 0.00; Ga 50: -1.26 0.32 1.23; In 15: 1.17 -1.62 0.30; Zn 68: 0.27 2.25 -0.66; O 147: -0.55 -1.52 1.90; O 135: -1.57 2.00 0.30; O 74: 2.13 -0.45 1.88; O 171: 2.35 1.78 -0.46; O 93: -2.91 -0.33 0.77; O 131: 0.91 2.29 1.72; Ga 36: 2.43 1.34 1.31; O 151: 2.70 -1.13 -1.12; O 170: -1.05 0.88 3.02; O 118: 0.03 2.45 -2.57; O 75: -1.14 -0.01 -3.40; In 27: 0.75 -0.65 3.50; O 97: 1.00 -3.36 -1.07; In 11: -3.54 1.37 -0.51; O 80: 1.71 0.41 -3.46; O 99: -1.30 -2.66 -2.52; O 120: 1.22 -3.32 1.66; In 19: 3.21 0.85 -2.15; Ga 56: 0.13 1.23 -3.87", "about_this_form": ["A wider search in r²SCAN has since found a lower form at this site and charge.", "The perfect film here is a lower form of the cell, to which the search for this defect led, though the drawn atoms are the first form's."], "atoms": [{"line": "O 1s of atom 135", "is": "the most changed O within 4 Å", "neighbours_(and_how_many_O_each_metal_has)": "Ga at 1.95 Å (4 O), Zn at 2.09 Å (5 O), In at 2.20 Å (5 O), In at 2.23 Å (6 O)", "from_the_defect_Å": 2.53, "in_the_perfect_film": "Ga at 1.99 Å (5 O), In at 2.14 Å (5 O), In at 2.15 Å (6 O), Zn at 2.19 Å (4 O)", "moved_from_there_Å": 0.15, "initial-state_shift_in_r²SCAN_eV": 0.53, "of_which_the_change_from_the_perfect_film_eV": 0.5, "shift_with_the_hole_eV": {"r²SCAN": 0.25, "LAK": 0.25, "HSE06": 0.25}}, {"line": "Ga 2p of atom 50", "is": "the nearest metal to an H on metal", "neighbours": "O at 1.83, 1.89, 1.95 and 2.08 Å; H at 1.79 Å; nearest metal In at 3.06 Å", "from_the_defect_Å": 1.79, "in_the_perfect_film": "O at 1.85, 1.86, 1.90, 1.99 and 2.10 Å; nearest metal Zn at 2.92 Å", "moved_from_there_Å": 0.08, "initial-state_shift_in_r²SCAN_eV": 0.6, "of_which_the_change_from_the_perfect_film_eV": 0.77, "shift_with_the_hole_eV": {"r²SCAN": 0.43, "LAK": 0.46, "HSE06": 0.45}}], "other_atoms_within_4_Å": {"columns": "the atom (and its neighbours), its distance from the defect in Å, its initial-state shift in r²SCAN, and the change in that from the perfect film, in eV", "rows": ["In 15 (5 O and 1 H, was 6 O) 2.02 0.84 0.58", "Zn 68 (5 O, was 4 O) 2.33 0.49 0.19", "O 147 (In2Ga2) 2.49 0.45 0.48", "O 74 (In3Ga) 2.88 0.74 0.20", "O 171 (In2GaZn) 2.99 0.20 0.18", "O 93 (InGa2) 3.00 -0.08 0.27", "O 131 (In2GaZn, was In2Ga) 3.01 0.03 0.21", "Ga 36 (4 O) 3.07 0.01 0.13", "O 151 (In2Ga2) 3.13 0.00 0.13", "O 170 (In2Ga2) 3.32 0.61 0.29", "O 118 (GaZn2) 3.48 -0.38 -0.10", "O 75 (InGa2) 3.49 -0.09 0.00", "In 27 (6 O) 3.64 0.27 0.18", "O 97 (In2Ga2) 3.66 0.60 0.12", "In 11 (6 O) 3.77 0.15 0.13", "O 80 (InGa2) 3.83 -0.17 0.01", "O 99 (InGa2) 3.83 0.18 -0.01", "O 120 (In3Ga) 3.90 0.27 0.03", "In 19 (6 O) 3.95 -0.16 0.01", "Ga 56 (4 O) 3.98 -0.46 -0.08"]}, "initial-state_shifts_in_r²SCAN_of_the_cell's_101_O": {"mean_change_from_the_perfect_film_of_the_14_within_4_Å_eV": 0.17, "greatest_eV": {"here": 1.33, "at_the_same_sites_in_the_perfect_film": 1.27}, "number_over_+0.8_eV": {"here": 2, "at_the_same_sites_in_the_perfect_film": 2}}, "rough_addition_to_the_shifts_beside_the_defect_if_it_were_alone,_with_no_background_or_free_carriers,_as_a_point_charge_in_the_film's_calculated_static_permittivity_eV": 0.18, "mean_seconds_for_one_hole_on_16_vCPUs,_with_the_last_two_starting_from_r²SCAN's_orbitals": {"the start in PBEsol": 285, "r²SCAN": 392, "LAK": 508, "HSE06": 3166}, "run_times": ["r²SCAN ground state, with core levels and field gradients, in VASP, 2 runs (174 atoms): 708 to 783 s each on 16 vCPUs (AMD EPYC, Intel Xeon).", "single points with a core hole in r²SCAN, then LAK, then HSE06, in VASP, 2 runs (174 atoms): 3,411 to 5,297 s each on 16 vCPUs (AMD EPYC, Intel Xeon).", "LAK ground state, with core levels and field gradients, in VASP (174 atoms): 762 s on 16 vCPUs (Intel Xeon).", "HSE06 ground state, with core levels and field gradients, in VASP (174 atoms): 5,046 s on 16 vCPUs (AMD EPYC)."]}